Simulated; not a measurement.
{"formula": "WNi4", "space_group": "I4/m", "property": "electric field gradients and quadrupole couplings", "method": {"name": "r²SCAN", "program": "our DFT code", "known_error": "In our tests on 74 crystals, 83 quadrupole couplings of various elements lay typically 10% from the measured ones, and within 25% four times in five, though small ones can be far off."}, "notes": ["The gradients are for atoms at rest. Vzz is the tensor's principal value of largest size. A coupling is the size of eQVzz/h, for the isotope's tabulated quadrupole moment Q (Stone, IAEA, INDC(NDS)-0833, 2021).", "Spin–orbit coupling is left out, which can move the gradients at and beside W. In our tests it moved some heavy elements' by next to nothing, and Bi's in Bi₂Se₃ by over half.", "The gradient at Ni is less sure than the known error says. In our repeats of gradients over 0.3 × 10²¹ V/m² that passed our other checks, our DFT code's and VASP's sizes differed by over a quarter at 17 of 48 sites of Ni and 12 of 44 of Ir, against 4% of all others.", "We haven't compared a gradient at W with measurement, so the known error doesn't cover it."], "caution": "Some of these results are doubtful; see the notes after them.", "values": {"sites": {"W": {"Vzz_1e21_V_per_m2": -2.02, "asymmetry": 0.0}, "Ni": {"Vzz_1e21_V_per_m2": -1.65, "asymmetry": 0.65, "Vzz_axis": "at right angles to c", "isotope": "61Ni", "quadrupole_coupling_size_MHz": 6.46, "highest_NQR_line_MHz": 3.45}}}, "structure": {"cell": {"a": 5.685, "c": 3.514}, "sites": [["W", "2a", 0, 0, 0], ["Ni", "8h", 0.1989, 0.4006, 0]], "relaxed_in": "r²SCAN", "starting_structure": "a measured one from the Crystallography Open Database"}, "ground_state": {"method": "r²SCAN", "program": "our DFT code", "energy_above_hull_meV_per_atom": 0, "magnetic_order": "none"}, "notes_on_the_results": {"notes": ["By Löwdin's projections, Ni's d orbitals hold 8.81 electrons, and dxy + dx²−y² − (dxz + dyz)/2 − dz² is −0.06, with z along the axis of Vzz. These counts move charge from anions to cations, so they compare only between sites with like neighbours, and to about 0.03 electron. A positive imbalance makes Vzz more positive, but uneven p orbitals, which aren't counted, often outweigh it.", "At W, a coarser mesh of k-points may change the gradient by up to a quarter, or by 0.04 × 10²¹ V/m² where it is small."]}, "run_times": {"this_property": ["Our DFT code, r²SCAN single point with electric field gradients (5 atoms, 6,912 k-points): 9 s on 16 vCPUs (AMD EPYC).", "Our DFT code, r²SCAN single point with electric field gradients (5 atoms, 3,072 k-points): 11 s on 4 vCPUs (AMD EPYC).", "Our DFT code, r²SCAN single point (5 atoms, 1,440 k-points): 30 s on 4 vCPUs (Intel Xeon).", "Together these used 5.1 vCPU-minutes."]}}